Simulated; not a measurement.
{"formula": "YSb3S6", "space_group": "P2_1/m", "property": "orbital make-up of the electronic states", "method": {"name": "r²SCAN+rVV10, with Löwdin's projections of the states", "program": "our DFT code", "known_error": "In our tests on 61 crystals, our DFT code and VASP agreed within 0.05 eV on a centre and 1 point on a share nine times in ten, but another choice of orbitals often changes a share by 10 to 60% of itself, and typically moves a centre by 0.1 eV, or by 0.3 for an early metal's d and 0.7 for a metal's p."}, "notes": ["Our DFT code projects the states on free atoms' orbitals, made orthogonal by Löwdin's method, and our own script averages over energy, so counts and shares are approximate.", "A shell's centre is the mean energy of the middle 80% of its filled states, over all its element's atoms, and its marks are the means around their 10% and 90% points. Its count includes its share of the bonds, so a formally empty shell has one too.", "Energies are from the valence-band top, and states are counted down to −17 eV. A shell may have gaps between its marks, so its centre is a mean and needn't be a level. Weight in a distant band can pull a mark far out, and the centre too.", "The shares of the highest filled and the lowest empty state are means over any states that are degenerate with them. Those within 0.3 eV can differ, since a flatter band nearby can outweigh that state.", "The rest of the states lies in shells that aren't named, such as most elements' outer s, or in no orbital, as between the atoms. Most metals' empty p shells aren't projected on, so their neighbours' counts and shares take in part of that weight.", "The d shell of Y is wide enough to take in part of the neighbours' states, so its weight in the filled states can be too high.", "These states are calculated without spin–orbit coupling, which would split Sb 5p.", "The remaining notes are on the crystal's structure and ground state.", "Without spin–orbit coupling, a narrow gap in r²SCAN+rVV10 of a compound of Sb, Te, Hg or Tl can be too wide as well as too narrow."], "structure": {"cell": {"a": 11.206, "b": 3.812, "c": 11.558, "beta": 98.69}, "sites": [["Y", "2e", 0.1843, 0.25, 0.0234], ["Sb", "2e", 0.3364, 0.25, 0.4092], ["Sb", "2e", 0.5785, 0.25, 0.1653], ["Sb", "2e", 0.9799, 0.25, 0.7054], ["S", "2e", 0.1178, 0.25, 0.4405], ["S", "2e", 0.2724, 0.25, 0.7925], ["S", "2e", 0.6259, 0.25, 0.4471], ["S", "2e", 0.6236, 0.25, 0.9643], ["S", "2e", 0.793, 0.25, 0.7915], ["S", "2e", 0.9573, 0.25, 0.1101]], "relaxed_in": "r²SCAN+rVV10", "starting_structure": "a calculated one from the Alexandria database"}, "values": {"filled_shells": {"Y 4d": {"electrons_per_atom": 1.8, "centre_eV": null, "lower_mark_eV": null, "upper_mark_eV": -1.3}, "Sb 5s": {"electrons_per_atom": 1.9, "centre_eV": -8.43, "lower_mark_eV": -13.9, "upper_mark_eV": -1.5}, "Sb 5p": {"electrons_per_atom": 2.4, "centre_eV": null, "lower_mark_eV": null, "upper_mark_eV": -1.6}, "S 3p": {"electrons_per_atom": 4.6, "centre_eV": -2.83, "lower_mark_eV": -5.8, "upper_mark_eV": -1.1}}, "shares_within_0.3_eV_of_the_valence_band_top_percent": {"S 3p": 73, "Sb 5p": 12, "Sb 5s": 11, "Y 4d": 1, "the rest": 3}, "shares_within_0.3_eV_of_the_conduction_band_bottom_percent": {"Sb 5p": 49, "S 3p": 21, "Sb 5s": 8, "Y 4d": 5, "the rest": 17}, "shares_of_the_highest_filled_state_percent": {"S 3p": 77, "Sb 5p": 10, "Sb 5s": 10, "Y 4d": 1, "the rest": 3}, "shares_of_the_lowest_empty_state_percent": {"Sb 5p": 50, "S 3p": 20, "Sb 5s": 9, "Y 4d": 4, "the rest": 18}}, "ground_state": {"method": "r²SCAN+rVV10", "program": "our DFT code", "energy_above_hull_meV_per_atom": 4, "magnetic_order": "none"}, "notes_on_the_results": {"notes": ["Part of Y 4d lies far down, among the s bands, which pull its lower mark down to −12.6 eV, and can pull its centre too, which comes out at −3.94 eV, so neither is given as a value.", "Part of Sb 5p lies far down, among the s bands, which pull its lower mark down to −12.5 eV, and can pull its centre too, which comes out at −4.65 eV, so neither is given as a value."]}, "run_times": {"this_property": ["Our DFT code, r²SCAN+rVV10 single point with density of states (20 atoms, 63 k-points, 375-point k-mesh for the density of states): 43 s on 16 vCPUs (AMD EPYC)."]}}